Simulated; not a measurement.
{"formula": "Li2SrSnS4", "space_group": "I-42m", "property": "infrared spectrum", "method": {"name": "r²SCAN, from the harmonic vibrations at Γ and the Born charges", "program": "dft", "known_error": "In our tests of r²SCAN on 200 measured infrared and Raman lines of 41 crystals, half of the frequencies were within 1.6% and nine in ten within 7%, soft ones worst, but no intensity was compared with a measurement."}, "notes": ["By symmetry, the optical modes are 2A1 + 2B1, seen in Raman spectra alone; 4B2 + 6E, seen in both Raman and infrared spectra; and A2, seen in neither.", "Only a few kinds of bond are examined in naming a mode's motion, so it may also stretch others.", "The lines are at their harmonic, transverse frequencies. Stability away from Γ wasn't calculated. Intensities are areas, averaged over directions and for a mole of the formula as it's written. A relative one has the largest as 100, and is null where symmetry forbids the line. Brackets give the direction of the field that is absorbed. Only the main shares of the kinetic energy are given.", "The values leave out spin–orbit coupling.", "The remaining notes are on the crystal's structure and ground state.", "The gap in r²SCAN is typically 20 to 30% too narrow, by our tests."], "structure": {"cell": {"a": 6.693, "c": 8.011}, "sites": [["Li", "4d", 0, 0.5, 0.25], ["Sr", "2a", 0, 0, 0], ["Sn", "2b", 0, 0, 0.5], ["S", "8i", 0.2074, 0.2074, 0.3289]], "relaxed_in": "r²SCAN", "starting_structure": "a measured one from the Crystallography Open Database"}, "values": {"infrared_active_lines": 10, "strongest_line_cm-1": 350, "its_intensity_km_per_mol": 1766, "total_intensity_km_per_mol": 2922, "highest_polar_longitudinal_frequency_cm-1": 425, "lines": [{"frequency_cm-1": 100, "symmetry": "E (⊥ c)", "relative_intensity": 4, "raman_active": true, "kinetic_energy": "Sr 66%, Sn 20%"}, {"frequency_cm-1": 101, "symmetry": "B2 (∥ c)", "relative_intensity": 4, "raman_active": true, "kinetic_energy": "Sr 71%, Sn 20%"}, {"frequency_cm-1": 150, "symmetry": "E (⊥ c)", "relative_intensity": 0, "raman_active": true, "kinetic_energy": "S 68%, Sn 21%"}, {"frequency_cm-1": 158, "symmetry": "E (⊥ c)", "relative_intensity": 18, "raman_active": true, "kinetic_energy": "S 83%"}, {"frequency_cm-1": 165, "symmetry": "A1", "relative_intensity": null, "raman_active": true, "kinetic_energy": "S 100%", "motion": "bends SnS₄ groups"}, {"frequency_cm-1": 181, "symmetry": "B2 (∥ c)", "relative_intensity": 21, "raman_active": true, "kinetic_energy": "S 71%, Sn 25%", "motion": "bends SnS₄ groups"}, {"frequency_cm-1": 196, "symmetry": "A2", "relative_intensity": null, "raman_active": false, "kinetic_energy": "S 100%", "motion": "turns SnS₄ groups"}, {"frequency_cm-1": 200, "symmetry": "B1", "relative_intensity": null, "raman_active": true, "kinetic_energy": "S 97%", "motion": "bends SnS₄ groups"}, {"frequency_cm-1": 208, "symmetry": "B2 (∥ c)", "relative_intensity": 7, "raman_active": true, "kinetic_energy": "Li 95%"}, {"frequency_cm-1": 247, "symmetry": "B1", "relative_intensity": null, "raman_active": true, "kinetic_energy": "Li 97%"}, {"frequency_cm-1": 343, "symmetry": "A1", "relative_intensity": null, "raman_active": true, "kinetic_energy": "S 100%", "motion": "stretches Sn–S symmetrically"}, {"frequency_cm-1": 343, "symmetry": "E (⊥ c)", "relative_intensity": 0, "raman_active": true, "kinetic_energy": "Li 95%"}, {"frequency_cm-1": 350, "symmetry": "E (⊥ c)", "relative_intensity": 100, "raman_active": true, "kinetic_energy": "Li 66%, S 29%"}, {"frequency_cm-1": 362, "symmetry": "B2 (∥ c)", "relative_intensity": 10, "raman_active": true, "kinetic_energy": "S 83%, Sn 17%", "motion": "stretches Sn–S antisymmetrically"}, {"frequency_cm-1": 365, "symmetry": "E (⊥ c)", "relative_intensity": 0, "raman_active": true, "kinetic_energy": "S 64%, Li 22%", "motion": "stretches Sn–S antisymmetrically"}]}, "ground_state": {"method": "r²SCAN", "program": "dft", "energy_above_hull_meV_per_atom": 0, "magnetic_order": "none"}, "notes_on_the_results": {"notes": ["The Born charges, as means over directions and each element's atoms, are 1.06 for Li, 2.58 for Sr, 3.10 for Sn and −1.95 for S. A line's dipole needn't follow from the mean Born charges, since their principal values run from 0.71 to 1.24 for Li."]}, "run_times": {"this_property": ["r²SCAN DFPT Γ-point phonons, permittivity and Born charges with their ground state (8 atoms, 5×5×5 k-mesh, further k-points of its own for the field's response): 12 s on 16 vCPUs (AMD EPYC)."]}}